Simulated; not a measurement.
{"material": "amorphous Si₁O₀.₄₄N₁.₀₄ on Si", "family": "amorphous insulators on silicon, germanium and other cubic channels", "design": {"channel": "Si", "host": "Si", "guest": null, "share": 0.4, "nitrogen": 0.7}, "what": "one periodic stack of amorphous Si₁O₀.₄₄N₁.₀₄ and Si(001), with two interfaces", "formula": "N70O29Si147", "method": "A stack is periodic, with two abrupt interfaces on Si(001), and has no native oxide, interlayer, hydrogen or fixed charge. The insulator has just enough extra anions to take the electrons of the faces' cut bonds. The insulator was melted and quenched between the faces by the learned potential PET-MAD, with every mass set to 25 u, under restraints that keep the channel whole, its back bonds free of anions, the anions apart and the film unpolarised. Then r²SCAN relaxed it for up to about eight steps at one k-point, with the channel's inner planes held, and lined up the two sides by the potentials at their atoms. The insulator's edges are medians over 5 cells of the glass alone, which PET-MAD quenched and r²SCAN relaxed. They are from PBE0 with 1/ε∞ of exact exchange, in one snapshot of PET-MAD's zero-point and 300 K vibrations. The channel's edges are HSE06's at r²SCAN's lattice, with the valence edge raised as spin–orbit coupling raises r²SCAN's. The code is our DFT code, but for the channel's lattice and spin–orbit shift and the glass's ε∞, which are VASP's.", "check_against_measurements": {"summary": "This method failed its check, against internal photoemission from one group on 12 channels and photoemission from seven groups on silicon. Between channels, a change in the insulator's conduction edge over the channel's valence edge was 0.68 eV off (root mean square), where 0.5 was allowed and predicting no change gives 0.70. A change of insulator was 0.69 eV off for electrons, against 0.64, and 0.87 for holes, against 0.92. Without silica, both were about twice as far off as predicting no change. Against internal photoemission, the conduction edges of insulators other than silica lay 0.5 eV too low on silicon, on average, and 0.5 eV too high on germanium. Barriers for holes were 0.7 eV too high on average, and Al₂O₃'s and HfO₂'s on silicon 0.9 to 2.3 eV too high. Nine of the alloy channels weren't compared, SiGe among them. The channel's gap, which the barrier for electrons subtracts, is unchecked, as are the density, the permittivity and the bonds.", "properties": {}}, "caveats": ["The potential feels no long-range field, and it sets where the ions near the interface end up, and so the interface's dipole. Melting eight pairs again in r²SCAN moved their mean barriers by up to 0.7 eV, and the standard errors leave that out.", "A stack has a gap if r²SCAN gives it over 0.3 eV at its one k-point. The others are averaged in, and the mean is unsound if they are the majority.", "By our own rule, a cell is partly crystallised if its cations' strongest Bragg peak is over half a perfect crystal's. Glassy ones have 0.15 to 0.4 of it, and some lie between.", "The hybrid's gaps of these glasses can miss those of real films by about 2 eV either way. Silica's is 9.9 eV against a measured 8.9 (Afanas'ev and Stesmans, 2000)."], "against_photoemission": "This very pair wasn't compared. In the check's Si₀.₅₇Hf₀.₄₃O₁.₂₆N₀.₄₉ on Si, the insulator's conduction edge over the channel's valence edge is 0.38 eV above one group's measured value, and the barrier for holes is 0.60 eV above one group's measured value. Nitrogen moves the valence edge, and this design may miss by another amount.", "this_stack": {"electron_barrier_ev": null, "hole_barrier_ev": null, "r2scan_gap_at_one_k_point_ev": 0.088}, "mean_of_all_stacks": {"electron_barrier_ev": null, "hole_barrier_ev": null, "percent_with_a_gap": 20.0}, "partly_crystallised": false, "strongest_bragg_peak_of_the_cations": 0.196, "mean_atom_of_the_channel_faces": {"bonds_to_insulator_anions": 2.0, "bonds_to_insulator_cations": 0.312, "bonds_along_the_face": 0.0, "share_with_under_four_bonds": 0.062}, "largest_force_left_ev_angstrom": 0.096, "quench_ps": 13.8, "structure_from_learned_potential": {"lattice_angstrom": [[10.88, 0.0, 0.0], [0.0, 10.88, 0.0], [0.0, 0.0, 30.553]], "sites_fractional": [["Si", 0.9833, 0.9936, 0.4485], ["Si", 0.2856, 0.2713, 0.4543], ["Si", 0.0569, 0.5431, 0.4465], ["Si", 0.2476, 0.7612, 0.4418], ["Si", 0.4934, 0.9598, 0.451], ["Si", 0.7403, 0.2696, 0.4385], ["Si", 0.4579, 0.5108, 0.452], ["Si", 0.7727, 0.7847, 0.4428], ["Si", 0.1418, 0.3788, 0.4036], ["Si", 0.3836, 0.1197, 0.409], ["Si", 0.1217, 0.8891, 0.4007], ["Si", 0.3663, 0.6316, 0.3974], ["Si", 0.6061, 0.3956, 0.4012], ["Si", 0.8713, 0.1286, 0.4018], ["Si", 0.6252, 0.8752, 0.3973], ["Si", 0.8852, 0.6283, 0.4048], ["Si", 0.0041, 0.2548, 0.359], ["Si", 0.2557, 0.0074, 0.3584], ["Si", 0.0019, 0.7535, 0.3571], ["Si", 0.2519, 0.4985, 0.3542], ["Si", 0.4968, 0.2502, 0.3586], ["Si", 0.7502, 0.0046, 0.3555], ["Si", 0.501, 0.7482, 0.3548], ["Si", 0.7525, 0.5052, 0.3584], ["Si", 0.125, 0.125, 0.3116], ["Si", 0.375, 0.375, 0.3116], ["Si", 0.125, 0.625, 0.3116], ["Si", 0.375, 0.875, 0.3116], ["Si", 0.625, 0.125, 0.3116], ["Si", 0.875, 0.375, 0.3116], ["Si", 0.625, 0.625, 0.3116], ["Si", 0.875, 0.875, 0.3116], ["Si", 0.0, 0.0, 0.2671], ["Si", 0.25, 0.25, 0.2671], ["Si", 0.0, 0.5, 0.2671], ["Si", 0.25, 0.75, 0.2671], ["Si", 0.5, 0.0, 0.2671], ["Si", 0.75, 0.25, 0.2671], ["Si", 0.5, 0.5, 0.2671], ["Si", 0.75, 0.75, 0.2671], ["Si", 0.125, 0.375, 0.2226], ["Si", 0.375, 0.125, 0.2226], ["Si", 0.125, 0.875, 0.2226], ["Si", 0.375, 0.625, 0.2226], ["Si", 0.625, 0.375, 0.2226], ["Si", 0.875, 0.125, 0.2226], ["Si", 0.625, 0.875, 0.2226], ["Si", 0.875, 0.625, 0.2226], ["Si", 0.0, 0.25, 0.178], ["Si", 0.25, 0.0, 0.178], ["Si", 0.0, 0.75, 0.178], ["Si", 0.25, 0.5, 0.178], ["Si", 0.5, 0.25, 0.178], ["Si", 0.75, 0.0, 0.178], ["Si", 0.5, 0.75, 0.178], ["Si", 0.75, 0.5, 0.178], ["Si", 0.125, 0.125, 0.1335], ["Si", 0.375, 0.375, 0.1335], ["Si", 0.125, 0.625, 0.1335], ["Si", 0.375, 0.875, 0.1335], ["Si", 0.625, 0.125, 0.1335], ["Si", 0.875, 0.375, 0.1335], ["Si", 0.625, 0.625, 0.1335], ["Si", 0.875, 0.875, 0.1335], ["Si", 0.999, 1.0, 0.088], ["Si", 0.2562, 0.2407, 0.0865], ["Si", 0.9979, 0.4958, 0.087], ["Si", 0.2554, 0.7452, 0.0911], ["Si", 0.4963, 0.0036, 0.0878], ["Si", 0.7498, 0.251, 0.0882], ["Si", 0.5164, 0.4754, 0.0916], ["Si", 0.7576, 0.7475, 0.0886], ["Si", 0.1256, 0.3635, 0.0442], ["Si", 0.3826, 0.1214, 0.0348], ["Si", 0.1432, 0.8806, 0.0476], ["Si", 0.412, 0.6275, 0.0595], ["Si", 0.6494, 0.3886, 0.0406], ["Si", 0.8547, 0.111, 0.0431], ["Si", 0.628, 0.8752, 0.0481], ["Si", 0.8745, 0.6235, 0.0398], ["Si", 0.0033, 0.2088, 0.0028], ["Si", 0.3062, 0.9299, 0.992], ["Si", 0.032, 0.7417, 0.0059], ["Si", 0.2036, 0.5053, 0.9909], ["Si", 0.5382, 0.2485, 0.9976], ["Si", 0.6974, 0.0105, 0.9935], ["Si", 0.5293, 0.7252, 0.0089], ["Si", 0.7178, 0.5879, 0.9821], ["Si", 0.6427, 0.8707, 0.5223], ["N", 0.1414, 0.7618, 0.7675], ["Si", 0.4289, 0.4787, 0.7664], ["Si", 0.4554, 0.8472, 0.8165], ["N", 0.0194, 0.0093, 0.9037], ["Si", 0.8392, 0.8212, 0.9333], ["Si", 0.1305, 0.1455, 0.5261], ["N", 0.6535, 0.8616, 0.7223], ["N", 0.6927, 0.6537, 0.5781], ["Si", 0.8602, 0.4635, 0.712], ["Si", 0.7736, 0.8396, 0.7554], ["Si", 0.6799, 0.8535, 0.6645], ["Si", 0.5017, 0.1535, 0.9239], ["N", 0.5213, 0.5321, 0.8948], ["Si", 0.3687, 0.5344, 0.9104], ["N", 0.9691, 0.5978, 0.8151], ["O", 0.6711, 0.4256, 0.6137], ["N", 0.3531, 0.9073, 0.8539], ["N", 0.0606, 0.7393, 0.6802], ["Si", 0.3674, 0.5597, 0.5504], ["O", 0.8071, 0.7858, 0.6513], ["O", 0.1046, 0.3731, 0.6284], ["N", 0.2608, 0.2273, 0.5085], ["N", 0.3461, 0.5385, 0.9673], ["Si", 0.0838, 0.9122, 0.5802], ["Si", 0.8141, 0.5897, 0.803], ["N", 0.0467, 0.2589, 0.5522], ["Si", 0.3382, 0.2957, 0.554], ["Si", 0.0459, 0.1249, 0.7343], ["N", 0.6921, 0.2393, 0.492], ["N", 0.845, 0.8446, 0.876], ["O", 0.3804, 0.9488, 0.6097], ["N", 0.4003, 0.799, 0.9854], ["Si", 0.7292, 0.6359, 0.5242], ["N", 0.0608, 0.9751, 0.7131], ["O", 0.5073, 0.552, 0.8059], ["N", 0.2311, 0.5836, 0.6427], ["N", 0.4883, 0.9876, 0.7914], ["N", 0.7252, 0.4674, 0.9435], ["Si", 0.6178, 0.5102, 0.5764], ["N", 0.1644, 0.175, 0.7623], ["Si", 0.5556, 0.9894, 0.7391], ["N", 0.0732, 0.5486, 0.5628], ["Si", 0.425, 0.0556, 0.8424], ["Si", 0.8952, 0.2484, 0.5742], ["N", 0.1635, 0.6604, 0.9915], ["Si", 0.8133, 0.9968, 0.5958], ["Si", 0.8635, 0.0601, 0.8027], ["O", 0.6749, 0.3289, 0.8753], ["Si", 0.5121, 0.2018, 0.5923], ["Si", 0.2734, 0.2544, 0.8881], ["Si", 0.3175, 0.4963, 0.6806], ["O", 0.0356, 0.4443, 0.4857], ["Si", 0.2787, 0.681, 0.7674], ["N", 0.1439, 0.6608, 0.4727], ["O", 0.6701, 0.2907, 0.7895], ["N", 0.9005, 0.7855, 0.7329], ["Si", 0.0263, 0.3706, 0.9245], ["O", 0.3983, 0.7637, 0.7782], ["N", 0.0234, 0.1752, 0.6819], ["N", 0.8874, 0.8779, 0.4687], ["O", 0.1138, 0.4503, 0.9542], ["N", 0.7747, 0.5039, 0.7597], ["O", 0.8767, 0.6609, 0.5166], ["N", 0.3073, 0.6849, 0.9056], ["Si", 0.0529, 0.8276, 0.7273], ["Si", 0.0528, 0.0367, 0.66], ["Si", 0.0007, 0.3192, 0.6638], ["N", 0.8619, 0.3827, 0.5465], ["Si", 0.991, 0.9085, 0.8631], ["Si", 0.0783, 0.9469, 0.9514], ["N", 0.5679, 0.0883, 0.564], ["N", 0.9982, 0.4074, 0.7085], ["N", 0.9473, 0.4749, 0.8936], ["O", 0.816, 0.3956, 0.4569], ["O", 0.9109, 0.1321, 0.7605], ["Si", 0.7522, 0.2833, 0.8334], ["N", 0.7426, 0.359, 0.6989], ["N", 0.7365, 0.5718, 0.853], ["O", 0.7609, 0.731, 0.7957], ["O", 0.1664, 0.8197, 0.6093], ["Si", 0.013, 0.4161, 0.5365], ["N", 0.5367, 0.0867, 0.8778], ["Si", 0.2545, 0.8259, 0.8867], ["N", 0.2815, 0.4362, 0.566], ["N", 0.5137, 0.8126, 0.5478], ["Si", 0.13, 0.6768, 0.5312], ["N", 0.2337, 0.6096, 0.8174], ["O", 0.5303, 0.4118, 0.7374], ["Si", 0.5791, 0.6079, 0.8495], ["Si", 0.6734, 0.3831, 0.7473], ["Si", 0.1927, 0.7343, 0.6508], ["N", 0.4343, 0.5947, 0.4989], ["N", 0.1062, 0.7997, 0.8612], ["N", 0.0412, 0.8124, 0.5402], ["N", 0.9442, 0.2607, 0.9521], ["N", 0.8712, 0.2856, 0.6286], ["N", 0.5935, 0.2227, 0.6416], ["Si", 0.2638, 0.2364, 0.792], ["N", 0.5845, 0.1057, 0.9735], ["N", 0.2822, 0.6963, 0.5463], ["Si", 0.6682, 0.1161, 0.5256], ["Si", 0.0366, 0.1497, 0.9259], ["N", 0.4799, 0.9982, 0.6879], ["Si", 0.8084, 0.5502, 0.9047], ["N", 0.3136, 0.1733, 0.84], ["Si", 0.4039, 0.7522, 0.5136], ["N", 0.3729, 0.8463, 0.4699], ["Si", 0.722, 0.3194, 0.6459], ["O", 0.3101, 0.8012, 0.6759], ["O", 0.8097, 0.1478, 0.841], ["O", 0.1114, 0.3962, 0.8271], ["Si", 0.608, 0.09, 0.6701], ["Si", 0.1695, 0.4855, 0.603], ["N", 0.7922, 0.6754, 0.9393], ["Si", 0.7574, 0.3786, 0.5065], ["N", 0.5211, 0.3059, 0.9443], ["O", 0.986, 0.9836, 0.818], ["N", 0.5789, 0.7731, 0.8441], ["O", 0.6399, 0.1099, 0.7235], ["N", 0.4784, 0.5792, 0.5888], ["N", 0.3504, 0.1932, 0.5964], ["N", 0.9696, 0.9788, 0.6139], ["O", 0.8751, 0.3636, 0.8225], ["N", 0.2994, 0.4163, 0.8816], ["O", 0.4909, 0.3246, 0.5576], ["Si", 0.2958, 0.6973, 0.9619], ["Si", 0.0981, 0.6946, 0.8173], ["O", 0.1953, 0.0445, 0.6451], ["N", 0.9767, 0.8316, 0.9625], ["Si", 0.4229, 0.884, 0.6548], ["O", 0.8469, 0.5806, 0.679], ["O", 0.7489, 0.9265, 0.9531], ["N", 0.5494, 0.7919, 0.6413], ["N", 0.6793, 0.7469, 0.4876], ["O", 0.3846, 0.3823, 0.4622], ["O", 0.0569, 0.0776, 0.4853], ["N", 0.7569, 0.9451, 0.7973], ["N", 0.7807, 0.8847, 0.5537], ["N", 0.8089, 0.1225, 0.56], ["N", 0.336, 0.5715, 0.7324], ["Si", 0.9808, 0.4542, 0.8391], ["Si", 0.2475, 0.4595, 0.8304], ["Si", 0.2801, 0.0569, 0.6021], ["N", 0.1771, 0.0282, 0.5603], ["Si", 0.8955, 0.8139, 0.5211], ["Si", 0.7277, 0.8351, 0.8377], ["O", 0.3436, 0.1722, 0.9256], ["N", 0.3285, 0.3796, 0.7914], ["N", 0.6613, 0.4931, 0.5207], ["N", 0.0856, 0.0883, 0.9767], ["Si", 0.6071, 0.4048, 0.915], ["N", 0.615, 0.9937, 0.4882], ["Si", 0.9052, 0.7143, 0.6816], ["N", 0.1174, 0.2575, 0.8985], ["N", 0.2252, 0.8935, 0.9411], ["N", 0.7139, 0.9969, 0.6428], ["Si", 0.555, 0.7203, 0.5916]]}, "structure_after_r2scan": {"lattice_angstrom": [[10.88, 0.0, 0.0], [0.0, 10.88, 0.0], [0.0, 0.0, 30.553]], "sites_fractional": [["Si", 0.9811, 0.9946, 0.4483], ["Si", 0.2835, 0.2723, 0.4541], ["Si", 0.0544, 0.5432, 0.4469], ["Si", 0.2456, 0.7611, 0.4418], ["Si", 0.4885, 0.9597, 0.4513], ["Si", 0.7395, 0.2717, 0.4382], ["Si", 0.4573, 0.5108, 0.4521], ["Si", 0.7701, 0.7852, 0.4427], ["Si", 0.1391, 0.379, 0.4034], ["Si", 0.3806, 0.1199, 0.4084], ["Si", 0.1198, 0.8893, 0.4004], ["Si", 0.3667, 0.632, 0.3972], ["Si", 0.6049, 0.3951, 0.4001], ["Si", 0.87, 0.1299, 0.4016], ["Si", 0.6231, 0.8764, 0.3974], ["Si", 0.8821, 0.6278, 0.4051], ["Si", 0.0036, 0.2545, 0.3588], ["Si", 0.2544, 0.0061, 0.3581], ["Si", 0.0005, 0.7522, 0.3574], ["Si", 0.2518, 0.4979, 0.3547], ["Si", 0.4959, 0.2497, 0.3584], ["Si", 0.7497, 0.0042, 0.3557], ["Si", 0.5009, 0.7489, 0.3548], ["Si", 0.7518, 0.5049, 0.3582], ["Si", 0.125, 0.125, 0.3116], ["Si", 0.375, 0.375, 0.3116], ["Si", 0.125, 0.625, 0.3116], ["Si", 0.375, 0.875, 0.3116], ["Si", 0.625, 0.125, 0.3116], ["Si", 0.875, 0.375, 0.3116], ["Si", 0.625, 0.625, 0.3116], ["Si", 0.875, 0.875, 0.3116], ["Si", 0.0, 0.0, 0.2671], ["Si", 0.25, 0.25, 0.2671], ["Si", 0.0, 0.5, 0.2671], ["Si", 0.25, 0.75, 0.2671], ["Si", 0.5, 0.0, 0.2671], ["Si", 0.75, 0.25, 0.2671], ["Si", 0.5, 0.5, 0.2671], ["Si", 0.75, 0.75, 0.2671], ["Si", 0.125, 0.375, 0.2226], ["Si", 0.375, 0.125, 0.2226], ["Si", 0.125, 0.875, 0.2226], ["Si", 0.375, 0.625, 0.2226], ["Si", 0.625, 0.375, 0.2226], ["Si", 0.875, 0.125, 0.2226], ["Si", 0.625, 0.875, 0.2226], ["Si", 0.875, 0.625, 0.2226], ["Si", 0.0, 0.25, 0.178], ["Si", 0.25, 0.0, 0.178], ["Si", 0.0, 0.75, 0.178], ["Si", 0.25, 0.5, 0.178], ["Si", 0.5, 0.25, 0.178], ["Si", 0.75, 0.0, 0.178], ["Si", 0.5, 0.75, 0.178], ["Si", 0.75, 0.5, 0.178], ["Si", 0.125, 0.125, 0.1335], ["Si", 0.375, 0.375, 0.1335], ["Si", 0.125, 0.625, 0.1335], ["Si", 0.375, 0.875, 0.1335], ["Si", 0.625, 0.125, 0.1335], ["Si", 0.875, 0.375, 0.1335], ["Si", 0.625, 0.625, 0.1335], ["Si", 0.875, 0.875, 0.1335], ["Si", 0.9983, 0.0014, 0.088], ["Si", 0.2552, 0.2408, 0.0864], ["Si", 0.9972, 0.4956, 0.0866], ["Si", 0.2523, 0.7473, 0.0908], ["Si", 0.4961, 0.0046, 0.088], ["Si", 0.7492, 0.2518, 0.088], ["Si", 0.5144, 0.4758, 0.091], ["Si", 0.7574, 0.7481, 0.0887], ["Si", 0.1252, 0.3642, 0.0439], ["Si", 0.3825, 0.1236, 0.0346], ["Si", 0.1433, 0.8846, 0.0471], ["Si", 0.4158, 0.6359, 0.0609], ["Si", 0.6492, 0.3902, 0.0396], ["Si", 0.8541, 0.1123, 0.0427], ["Si", 0.6285, 0.8775, 0.0486], ["Si", 0.8743, 0.6248, 0.0395], ["Si", 0.0031, 0.2103, 0.0032], ["Si", 0.3081, 0.9326, 0.9922], ["Si", 0.0313, 0.7441, 0.0065], ["Si", 0.2015, 0.5064, 0.9909], ["Si", 0.5373, 0.2481, 0.9977], ["Si", 0.6984, 0.0111, 0.9937], ["Si", 0.5315, 0.7274, 0.0084], ["Si", 0.7194, 0.5884, 0.9826], ["Si", 0.6395, 0.8707, 0.5224], ["N", 0.1389, 0.7634, 0.7675], ["Si", 0.4267, 0.482, 0.7668], ["Si", 0.4544, 0.8496, 0.8167], ["N", 0.022, 0.0116, 0.9041], ["Si", 0.8388, 0.8222, 0.9334], ["Si", 0.128, 0.1459, 0.5261], ["N", 0.651, 0.8638, 0.7222], ["N", 0.6901, 0.654, 0.5776], ["Si", 0.856, 0.4666, 0.7116], ["Si", 0.7708, 0.8423, 0.7556], ["Si", 0.6764, 0.8547, 0.6648], ["Si", 0.5024, 0.1542, 0.9239], ["N", 0.5211, 0.5344, 0.8952], ["Si", 0.3688, 0.5367, 0.911], ["N", 0.9675, 0.5997, 0.8148], ["O", 0.6699, 0.4234, 0.6118], ["N", 0.3518, 0.9098, 0.8539], ["N", 0.0574, 0.7417, 0.6802], ["Si", 0.3634, 0.5599, 0.5509], ["O", 0.8035, 0.7875, 0.6511], ["O", 0.0987, 0.3741, 0.6273], ["N", 0.2577, 0.228, 0.5079], ["N", 0.3432, 0.5407, 0.9675], ["Si", 0.0806, 0.9125, 0.5803], ["Si", 0.8123, 0.5914, 0.8031], ["N", 0.0429, 0.2587, 0.5515], ["Si", 0.3337, 0.2967, 0.5538], ["Si", 0.0451, 0.1265, 0.7341], ["N", 0.69, 0.2402, 0.4912], ["N", 0.8445, 0.8475, 0.8761], ["O", 0.3781, 0.9499, 0.6095], ["N", 0.4011, 0.801, 0.9855], ["Si", 0.7266, 0.6367, 0.5239], ["N", 0.0589, 0.9769, 0.7129], ["O", 0.5049, 0.5549, 0.8062], ["N", 0.2264, 0.584, 0.6426], ["N", 0.4864, 0.99, 0.7913], ["N", 0.7248, 0.4683, 0.9436], ["Si", 0.6153, 0.5109, 0.5758], ["N", 0.1651, 0.1773, 0.7612], ["Si", 0.5528, 0.991, 0.7392], ["N", 0.0694, 0.5497, 0.5622], ["Si", 0.4224, 0.0578, 0.8428], ["Si", 0.8914, 0.2485, 0.5739], ["N", 0.1629, 0.6614, 0.9927], ["Si", 0.8095, 0.9973, 0.596], ["Si", 0.8626, 0.0622, 0.8029], ["O", 0.6727, 0.332, 0.8745], ["Si", 0.5074, 0.204, 0.592], ["Si", 0.2741, 0.2568, 0.8883], ["Si", 0.3067, 0.4931, 0.6826], ["O", 0.0354, 0.4428, 0.4856], ["Si", 0.2767, 0.6841, 0.768], ["N", 0.1411, 0.6621, 0.4722], ["O", 0.6682, 0.2935, 0.7891], ["N", 0.8977, 0.7891, 0.7326], ["Si", 0.0246, 0.3728, 0.9245], ["O", 0.3967, 0.7668, 0.7783], ["N", 0.0218, 0.1766, 0.6815], ["N", 0.884, 0.8792, 0.4677], ["O", 0.1076, 0.4569, 0.9545], ["N", 0.7721, 0.5068, 0.7592], ["O", 0.8737, 0.6623, 0.5154], ["N", 0.3071, 0.6869, 0.9056], ["Si", 0.0507, 0.8294, 0.7276], ["Si", 0.0487, 0.0374, 0.66], ["Si", 0.9966, 0.3194, 0.6631], ["N", 0.8591, 0.3825, 0.5456], ["Si", 0.9907, 0.9111, 0.8636], ["Si", 0.0776, 0.9481, 0.9523], ["N", 0.5642, 0.091, 0.563], ["N", 0.9942, 0.4091, 0.7074], ["N", 0.9449, 0.4755, 0.8931], ["O", 0.8139, 0.3976, 0.4565], ["O", 0.911, 0.1345, 0.7606], ["Si", 0.7505, 0.2858, 0.8331], ["N", 0.7384, 0.3622, 0.6983], ["N", 0.735, 0.5742, 0.853], ["O", 0.7594, 0.7329, 0.7955], ["O", 0.1622, 0.8176, 0.6085], ["Si", 0.0099, 0.4161, 0.5365], ["N", 0.5357, 0.0885, 0.8775], ["Si", 0.2539, 0.8274, 0.8869], ["N", 0.2767, 0.4369, 0.5658], ["N", 0.5112, 0.8119, 0.5476], ["Si", 0.1267, 0.6782, 0.5314], ["N", 0.2317, 0.6117, 0.8175], ["O", 0.527, 0.4153, 0.7372], ["Si", 0.5778, 0.6103, 0.8499], ["Si", 0.67, 0.3864, 0.7472], ["Si", 0.1888, 0.7348, 0.6509], ["N", 0.4269, 0.5946, 0.4982], ["N", 0.1056, 0.8019, 0.8614], ["N", 0.0381, 0.814, 0.5395], ["N", 0.9446, 0.2617, 0.9525], ["N", 0.867, 0.285, 0.6282], ["N", 0.5896, 0.2232, 0.6408], ["Si", 0.2629, 0.2388, 0.7916], ["N", 0.5858, 0.1065, 0.9734], ["N", 0.2789, 0.6967, 0.5459], ["Si", 0.6663, 0.1176, 0.525], ["Si", 0.0388, 0.1517, 0.9265], ["N", 0.4772, 0.9986, 0.6877], ["Si", 0.8068, 0.5521, 0.9046], ["N", 0.3124, 0.1765, 0.8397], ["Si", 0.4012, 0.7522, 0.5138], ["N", 0.3704, 0.8455, 0.4694], ["Si", 0.7183, 0.3199, 0.6456], ["O", 0.306, 0.8028, 0.6754], ["O", 0.8088, 0.1508, 0.8409], ["O", 0.1105, 0.398, 0.8275], ["Si", 0.6041, 0.0914, 0.67], ["Si", 0.1645, 0.4874, 0.603], ["N", 0.7911, 0.6768, 0.9392], ["Si", 0.7541, 0.3805, 0.5062], ["N", 0.522, 0.3061, 0.9441], ["O", 0.9843, 0.9848, 0.8181], ["N", 0.5777, 0.7749, 0.8439], ["O", 0.6364, 0.1121, 0.7231], ["N", 0.4763, 0.5793, 0.5883], ["N", 0.3466, 0.1928, 0.5955], ["N", 0.9659, 0.9796, 0.6135], ["O", 0.8734, 0.366, 0.8217], ["N", 0.2996, 0.4187, 0.8819], ["O", 0.4866, 0.3253, 0.5569], ["Si", 0.2929, 0.7013, 0.962], ["Si", 0.0965, 0.6967, 0.8177], ["O", 0.1907, 0.0432, 0.6442], ["N", 0.9763, 0.8322, 0.9625], ["Si", 0.4194, 0.885, 0.6549], ["O", 0.8462, 0.5827, 0.6782], ["O", 0.7488, 0.9273, 0.9533], ["N", 0.5457, 0.7927, 0.6413], ["N", 0.6766, 0.7479, 0.4872], ["O", 0.3846, 0.3813, 0.4608], ["O", 0.0528, 0.0779, 0.4853], ["N", 0.7558, 0.9476, 0.7973], ["N", 0.778, 0.8861, 0.5531], ["N", 0.8039, 0.1232, 0.5597], ["N", 0.3337, 0.5753, 0.7326], ["Si", 0.9794, 0.4559, 0.8389], ["Si", 0.2463, 0.4619, 0.831], ["Si", 0.2765, 0.0564, 0.6017], ["N", 0.1747, 0.0275, 0.5595], ["Si", 0.8926, 0.8153, 0.5208], ["Si", 0.7263, 0.838, 0.8381], ["O", 0.344, 0.1733, 0.9255], ["N", 0.3258, 0.383, 0.7911], ["N", 0.6574, 0.4946, 0.5197], ["N", 0.0864, 0.0899, 0.9775], ["Si", 0.6068, 0.4061, 0.9151], ["N", 0.6089, 0.9942, 0.4885], ["Si", 0.9024, 0.7173, 0.6817], ["N", 0.1186, 0.2603, 0.8992], ["N", 0.2247, 0.8923, 0.9419], ["N", 0.7088, 0.9978, 0.6421], ["Si", 0.5527, 0.7205, 0.5919]]}, "definitions": "The barrier for holes is the channel's valence edge less the insulator's, and that for electrons is the insulator's conduction edge less the channel's. By our own rule, the glass's valence edge passes over one filled level for every 20 anions, which in oxides usually puts it 0.2 to 0.7 eV under the highest, and with nitrogen can put it further. Its conduction edge passes over up to as many empty levels that are spread over fewer than ten atoms.", "notes_on_the_results": {"why_null": "Most of this design's stacks have no gap, so charge can cross their interfaces and pin the line-up. The mean barriers are left null, as are those of each stack with no gap."}, "run_times": ["r²SCAN and HSE06 on the channel's crystal in our DFT code (8 atoms): 26 s on 16 vCPUs (Intel Xeon).", "melt, quench and vibrations of the glass with PET-MAD, 6 runs (129 atoms): 2,822 to 3,154 s each on 4 vCPUs (AMD EPYC).", "r²SCAN relaxation of the glass in our DFT code, 5 runs (129 atoms): 83 to 142 s each on 16 vCPUs (AMD EPYC, Intel Xeon).", "levels of the glass in our DFT code, once with HSE06 and twice with dielectric-dependent PBE0, 5 runs (129 atoms): 141 to 441 s each on 16 vCPUs (AMD EPYC, Intel Xeon).", "r²SCAN relaxation of the glass in our DFT code, with no result: 363 s on 16 vCPUs (Intel Xeon).", "melt and quench of the insulator on the channel with PET-MAD, 10 runs (246 atoms): 837 to 1,538 s each on 16 vCPUs (AMD EPYC, Intel Xeon).", "r²SCAN relaxation of the stack in our DFT code, 10 runs (246 atoms): 117 to 325 s each on 16 vCPUs (AMD EPYC, Intel Xeon)."]}